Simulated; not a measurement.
{"formula": "Ba2LaAl2Sb4", "space_group": "C2/m", "property": "electric field gradients and quadrupole couplings", "method": {"name": "r²SCAN+rVV10", "program": "dft", "known_error": "In our tests on 74 crystals, 83 quadrupole couplings of various elements lay typically 10% from the measured ones, and within 25% four times in five, though small ones can be far off."}, "notes": ["The gradients are for atoms at rest. Vzz is the tensor's principal value of largest size. A coupling is the size of eQVzz/h, for the isotope's tabulated quadrupole moment Q (Stone, IAEA, INDC(NDS)-0833, 2021). A site's number counts its element's sites in the structure's order.", "Spin–orbit coupling is left out, which can move the gradients at and beside Sb. In our tests it moved some heavy elements' by next to nothing, and Bi's in Bi₂Se₃ by over half."], "caution": "Some of these results are doubtful; see the notes after them.", "values": {"sites": {"Ba": {"Vzz_1e21_V_per_m2": 1.23, "asymmetry": 0.24, "isotope": "137Ba", "quadrupole_coupling_size_MHz": 7.02, "highest_NQR_line_MHz": 3.54}, "La": {"Vzz_1e21_V_per_m2": 7.15, "asymmetry": 0.27, "isotope": "139La", "quadrupole_coupling_size_MHz": 35.6, "highest_NQR_line_MHz": 7.57}, "Al": {"Vzz_1e21_V_per_m2": -1.56, "asymmetry": 0.19, "isotope": "27Al", "quadrupole_coupling_size_MHz": 5.52, "highest_NQR_line_MHz": 1.65}, "Sb1": {"Vzz_1e21_V_per_m2": -14.3, "asymmetry": 0.73, "Vzz_axis": "at 69° to its shortest bond (to Al)", "isotope": "121Sb", "quadrupole_coupling_size_MHz": 188, "highest_NQR_line_MHz": 52.0}, "Sb2": {"Vzz_1e21_V_per_m2": 21.8, "asymmetry": 0.0, "Vzz_axis": "towards a neighbouring Al", "isotope": "121Sb", "quadrupole_coupling_size_MHz": 286, "highest_NQR_line_MHz": 85.7}}}, "structure": {"cell": {"a": 16.675, "b": 4.649, "c": 8.131, "beta": 109.74}, "sites": [["Ba", "4i", 0.1294, 0, 0.5608], ["La", "2a", 0, 0, 0], ["Al", "4i", 0.3257, 0, 0.0091], ["Sb", "4i", 0.2101, 0, 0.1887], ["Sb", "4i", 0.4791, 0, 0.2599]], "relaxed_in": "r²SCAN+rVV10", "starting_structure": "a calculated one from the Alexandria database"}, "ground_state": {"method": "r²SCAN+rVV10", "program": "dft", "energy_above_hull_meV_per_atom": 62, "magnetic_order": "none"}, "notes_on_the_results": {"notes": ["By Löwdin's projections, Sb1's p orbital along the axis of Vzz holds 1.33 electrons, and the two across it 1.20 each on average; Sb2's p orbital along the axis of Vzz holds 1.12 electrons, and the two across it 1.34 each on average. These counts move charge from anions to cations, so they compare only between sites with like neighbours, and to about 0.03 electron. In our tests such counts followed large changes of a gradient, but not always those of about 10%.", "At Ba, La and Al, a coarser mesh of k-points may change the gradient by up to a quarter, or by 0.04 × 10²¹ V/m² where it is small."]}, "run_times": {"this_property": ["r²SCAN+rVV10 single point with electric field gradients, 2 runs (9 atoms): 24 s (648 k-points) and 38 s (1,440 k-points) on 16 vCPUs (AMD EPYC).", "r²SCAN+rVV10 single point (9 atoms, 324 k-points): 18 s on 16 vCPUs (AMD EPYC).", "Together these used 21 vCPU-minutes."]}}